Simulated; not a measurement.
{"formula": "AsSF", "space_group": "P2_1/m", "property": "point defect", "of": {"defect": "N on S's site"}, "method": {"name": "r²SCAN+rVV10 supercell at one k-point, searched from several starting structures in PBEsol, relaxed in VASP, given its energies by single points in our DFT code, corrected for its size, and set against HSE06's band edges", "program": "VASP 6.6.1 for the supercells' structures, with our DFT code for their energies, our DFT code for the band edges and the permittivity, and pydefect 0.10.1 for the correction", "known_error": "Twenty-four acceptors' levels were 0.26 eV from measured ones on average, and mostly too deep, and localised holes were up to 0.8 eV too deep; formation energies were 0.5 eV off for Schottky and Frenkel pairs, nearly all in halides, and a like calculation of neutral oxygen vacancies was 0.8 eV off. All those tests but the oxygen vacancies' had VASP's energies for the supercells, and not our DFT code's. The cells weren't relaxed again in our DFT code, which would usually change the energies only slightly."}, "notes": ["Charges from +1 to −1 were calculated, in a supercell of 48 atoms whose images lie 10.4 Å apart. There, at one mean-value k-point, away from Γ, VASP relaxed nine defect structures with PBEsol, and then, with r²SCAN+rVV10, the best at each charge that the defect held. A relaxation stops, often at its first step in the second functional, once it is predicted to gain under 4 meV more in the first or 8 meV in the second, and that gain is counted. One that runs out of steps may have up to 50 meV left. The size correction (after Kumagai and Oba) uses a static permittivity of 3.9 to 9.7 by axis.", "The remaining notes are on the crystal's structure and ground state.", "The gap in r²SCAN+rVV10 is typically 20 to 30% too narrow, by our tests."], "caution": "Some of these results are doubtful; see the notes after them.", "values": {"host_band_gap_eV": 3.45, "stable_charges": [0, -1], "further_charges_may_be_stable": true, "transition_levels": [{"charges": "0/-1", "above_valence_band_eV": 1.6, "below_conduction_band_eV": 1.85, "kind": "hole localised at the defect"}], "formation_energy_with_fermi_level_at_valence_band_top_eV": {"0": 2.8, "-1": 4.39}, "formation_energy_with_fermi_level_in_mid_gap_eV": 2.67, "growth_for_these_energies": {"favours_the_defect": "most", "chemical_potentials_from_elements_at_0_K_eV": {"N": -1.03, "S": -0.21}, "in_equilibrium_with": ["the phases into which the crystal would decompose, in its place", "N₂ gas at 1000 K and 1 bar", "solid As₂S₃ from the Materials Project", "solid As₄S₄ from the Materials Project"]}, "unpaired_electrons": {"0": 1, "-1": 0}}, "structure": {"cell": {"a": 4.668, "b": 3.266, "c": 8.117, "beta": 92.7}, "sites": [["As", "2e", 0.2366, 0.25, 0.1702], ["S", "2e", 0.764, 0.25, 0.6393], ["F", "2e", 0.6166, 0.25, 0.1407]], "relaxed_in": "r²SCAN+rVV10", "starting_structure": "a calculated one from the Alexandria database"}, "ground_state": {"method": "r²SCAN+rVV10", "program": "our DFT code", "energy_above_hull_meV_per_atom": 54, "magnetic_order": "none"}, "notes_on_the_results": {"notes": ["Aligned by the mean electrostatic potential, HSE06's valence-band top lies 0.31 eV below r²SCAN+rVV10's, and its conduction-band bottom 0.32 eV above r²SCAN+rVV10's, whose gap is 2.82 eV with the supercell's settings. Unless it is said below, a deep level stays put while those edges move, so its depth changes by that edge's shift.", "The formation energies and levels are from single points in our DFT code with r²SCAN+rVV10, at the same k-point, on the structures that VASP relaxed: the perfect cell's and the defect's at charges of +1, 0 and −1, and also as the trapped hole distorts it. The elements' energies are our DFT code's too, as the chemical potentials are. The structures, the spins, the orbitals that decide which states count and the relaxation that follows a capture are VASP's. So are r²SCAN's own gap and band edges above.", "At the level (0/−1) the hole is localised on a single N (one with 2 As neighbours). Its energy is taken from the orbital that it empties, in the distorted cell with that orbital filled, since r²SCAN would spread it out, and moves with the valence-band top from r²SCAN to HSE06. In our tests holes that spread this far over their neighbours came out 0.2 to 0.3 eV too deep in a cell of the usual size. It isn't known whether the defect can turn positive, since no starting structure put a second hole into the first one's distortion.", "At a charge of −1, it has 2 As at 1.76 Å, where S had 2 As at 2.25 Å, and lies 0.7 Å off the site. At a charge of 0 the defect has the localised hole. 40% of its orbital is on one N, with 25% in all on two As and 21% in all on two S nearby. The N's 2 bonds to As, of 1.76 Å, lengthen by 0.02 Å.", "These energies put the crystal 54 meV per atom above its competing phases of other formulas, so it is taken as level with them, which narrows the chemical potentials' range or fixes them.", "The following capture's numbers are only for information, and aren't settled, since the carrier is loosely trapped, and in GaN such a one's emission came out 0.8 eV too low. At a charge of 0 the defect can capture an electron from the conduction-band bottom, which frees 1.85 eV. The atoms then move, by 3.1 amu^½ Å in mass-weighted distance, and give 0.44 eV to phonons, so the emission peaks at 1.41 eV. Of that relaxation, 0.15 eV is the correction for the cell's size, mostly for the ions' polarisation beyond it. The motion and its forces are only those within the cell. By the forces that set off that motion, the phonons' mean energy is 46 meV, and so the Huang–Rhys factor is 9.5. That makes the band 0.33 eV wide at half its height in the cold, and 0.40 eV at 300 K. The two states' parabolas cross 1.1 eV up, which is the classical barrier to capture without light. Any error in HSE06's gap passes into these energies.", "At a charge of +1 at least one starting structure didn't settle, or rearranged the whole cell, and is left out.", "F₂ and N₂ are taken as no richer than at 1000 K and 1 bar, and all else is at 0 K. No growth is in equilibrium with so unstable a crystal. Its own atoms' chemical potentials are on average 0.05 eV higher than those that are used, and one element's may be many times that, which would shift the formation energies, but not the levels.", "Only the nearest neighbours are listed, so longer bonds may be left out. HSE06 often makes so wide a gap too narrow, by a few tenths of an eV or, in the widest, by over 2 eV, so levels may lie further from one edge or both than is given, and one just inside the true gap may be missed. The edges' error also passes into the formation energies of charged states, and of those with a shallow or localised carrier.", "The remaining notes are on the crystal's structure and ground state.", "The crystal's relaxation began in space group P-1 with 6 atoms in the primitive cell, and ended within 0.03 Å of the higher symmetry of space group P2_1/m.", "Started from a learned potential's guess instead, DFT relaxes the crystal into another form, with space group C2/m and 20.57 Å³ per atom, which is 5 meV per atom lower."]}, "run_times": {"this_property": ["Our DFT code, r²SCAN single point, 2 runs (6 atoms): 9 s (80 k-points) and 17 s (324 k-points) on 4 vCPUs (AMD EPYC).", "Our DFT code, r²SCAN single point with band energies, 3 runs (6 atoms, 80 k-points): from 10 s (bands at 75 k-points) to 12 s (bands at 60 k-points) on 4 vCPUs (AMD EPYC), summing to 33 s.", "Our DFT code, HSE06 single point with band energies (6 atoms, 80 k-points, bands at 6 k-points): 47 s on 16 vCPUs (AMD EPYC).", "Our DFT code, r²SCAN single point with band energies (6 atoms, 144 k-points, bands at 4 k-points): 13 s on 4 vCPUs (Intel Xeon).", "Our DFT code, r²SCAN DFPT Γ-point phonons, permittivity and Born charges with their ground state (6 atoms, 120 k-points, further k-points of its own for the field's response): 19 s on 16 vCPUs (AMD EPYC).", "pydefect, finite-size charge corrections, 14 runs: 2 to 4 s each on 4 vCPUs (AMD EPYC), summing to 30 s.", "Our DFT code, r²SCAN+rVV10 single point, 5 runs (48 atoms, 1 k-point): from 28 s (charged cell) to 61 s (spin-polarised) on 4 vCPUs (Intel Xeon), summing to 3.1 min.", "Our DFT code, r²SCAN+rVV10 single point with band energies, 2 runs (6 atoms, 144 k-points): 10 s (bands at 4 k-points) and 11 s (bands at 18 k-points) on 4 vCPUs (Intel Xeon).", "Its runs, timed or not, include those on the perfect crystal, and any on an element, but not those behind its hull of competing phases."]}}